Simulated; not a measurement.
{"formula": "Na3PS4", "space_group": "P-42_1c", "property": "orbital make-up of the electronic states", "method": {"name": "r²SCAN, with Löwdin's projections of the states", "program": "our DFT code", "known_error": "In our tests on 61 crystals, our DFT code and VASP agreed within 0.05 eV on a centre and 1 point on a share nine times in ten, but another choice of orbitals often changes a share by 10 to 60% of itself, and typically moves a centre by 0.1 eV, or by 0.3 for an early metal's d and 0.7 for a metal's p."}, "notes": ["Our DFT code projects the states on free atoms' orbitals, made orthogonal by Löwdin's method, and our own script averages over energy, so counts and shares are approximate.", "A shell's centre is the mean energy of the middle 80% of its filled states, over all its element's atoms, and its marks are the means around their 10% and 90% points. Its count includes its share of the bonds, so a formally empty shell has one too.", "Energies are from the valence-band top, and states are counted down to −17 eV. A shell may have gaps between its marks, so its centre is a mean and needn't be a level. Weight in a distant band can pull a mark far out, and the centre too.", "The shares of the highest filled and the lowest empty state are means over any states that are degenerate with them. Those within 0.3 eV can differ, since a flatter band nearby can outweigh that state.", "The remaining notes are on the crystal's structure and ground state.", "The gap in r²SCAN is typically 20 to 30% too narrow, by our tests."], "caution": "Some of these results are doubtful; see the notes after them.", "structure": {"cell": {"a": 6.925, "c": 7.114}, "sites": [["Na", "2a", 0, 0, 0], ["Na", "4d", 0, 0.5, 0.0844], ["P", "2b", 0, 0, 0.5], ["S", "8e", 0.151, 0.1914, 0.3349]], "relaxed_in": "r²SCAN", "starting_structure": "a measured one from the Crystallography Open Database"}, "values": {"filled_shells": {"P 3p": {"electrons_per_atom": 2.8, "centre_eV": null, "lower_mark_eV": null, "upper_mark_eV": -4.4}, "S 3p": {"electrons_per_atom": 4.8, "centre_eV": -2.07, "lower_mark_eV": -5.3, "upper_mark_eV": -0.5}}, "shares_within_0.3_eV_of_the_valence_band_top_percent": {"S 3p": 99, "the rest": 1}, "shares_within_0.3_eV_of_the_conduction_band_bottom_percent": {"S 3p": 48, "the rest": 52}, "shares_of_the_highest_filled_state_percent": {"S 3p": 99, "the rest": 1}, "shares_of_the_lowest_empty_state_percent": {"S 3p": 47, "the rest": 53}}, "ground_state": {"method": "r²SCAN", "program": "our DFT code", "energy_above_hull_meV_per_atom": 0, "magnetic_order": "none"}, "notes_on_the_results": {"notes": ["Part of P 3p lies far down, among the s bands, which pull its lower mark down to −12.5 eV, and can pull its centre too, which comes out at −7.48 eV, so neither is given as a value.", "The rest of the states lies in shells that aren't named, such as most elements' outer s, or in no orbital, as between the atoms. At the conduction-band bottom it is so large that the named shells are a poor description. Most metals' empty p shells aren't projected on, so their neighbours' counts and shares take in part of that weight.", "The remaining notes are on the crystal's structure and ground state.", "An estimate puts this formula's other structure higher. It rests on a stored DFT result in our DFT code's r²SCAN+rVV10, shifted by a fit to the scale of our DFT code's r²SCAN. Only the shift depends on a structure that a learned potential relaxed."]}, "run_times": {"this_property": ["Our DFT code, r²SCAN single point with density of states (16 atoms, 4×4×4 k-mesh, 8×8×8 k-mesh for the density of states): 21 s on 16 vCPUs (AMD EPYC)."]}}